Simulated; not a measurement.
{"formula": "Pd6PtSi", "space_group": "R-3", "property": "orbital make-up of the electronic states", "method": {"name": "r²SCAN, with Löwdin's projections of the states", "program": "our DFT code", "known_error": "In our tests on 61 crystals, our DFT code and VASP agreed within 0.05 eV on a centre and 1 point on a share nine times in ten, but another choice of orbitals often changes a share by 10 to 60% of itself, and typically moves a centre by 0.1 eV, or by 0.3 for an early metal's d and 0.7 for a metal's p."}, "notes": ["Our DFT code projects the states on free atoms' orbitals, made orthogonal by Löwdin's method, and our own script averages over energy, so counts and shares are approximate.", "A shell's centre is the mean energy of the middle 80% of its filled states, over all its element's atoms, and its marks are the means around their 10% and 90% points. Its count includes its share of the bonds, so a formally empty shell has one too.", "Energies are from the Fermi level, and states are counted down to −12 eV, or −17 for Si 3p. A shell may have gaps between its marks, so its centre is a mean and needn't be a level. Weight in a distant band can pull a mark far out, and the centre too.", "Densities of states are of both spins, and are converged to about 5%, except beside narrow peaks and in dips. Those at the Fermi level are averaged over about 0.1 eV, so beside a steep edge they take in its tail.", "The rest of the states lies in shells that aren't named, such as most elements' outer s, or in no orbital, as between the atoms. Most metals' empty p shells aren't projected on, so their neighbours' counts and shares take in part of that weight.", "These states are calculated without spin–orbit coupling, which would split Pt 5d."], "values": {"filled_shells": {"Pd 4d": {"electrons_per_atom": 9.3, "centre_eV": -2.77, "lower_mark_eV": -4.9, "upper_mark_eV": -0.8}, "Pt 5d": {"electrons_per_atom": 9.1, "centre_eV": -2.52, "lower_mark_eV": -4.7, "upper_mark_eV": -0.4}, "Si 3p": {"electrons_per_atom": 2.4, "centre_eV": -4.77, "lower_mark_eV": -6.0, "upper_mark_eV": -1.9}}, "states_at_the_fermi_level_per_eV_per_atom": 0.53, "mean_states_per_eV_per_atom_in_ranges_from_the_fermi_level": {"−1.5 to 0 eV": 1.4, "−0.3 to 0 eV": 0.93, "0 to 0.3 eV": 0.43, "0 to 1.5 eV": 0.36}, "shares_at_the_fermi_level_percent": {"Pd 4d": 56, "Pt 5d": 26, "Si 3p": 3, "the rest": 15}, "states_at_the_fermi_level_per_eV_per_atom_of_its_element": {"Pd 4d": 0.39, "Pt 5d": 1.1, "Si 3p": 0.14}}, "structure": {"cell": {"a": 7.397, "c": 7.704}, "sites": [["Pd", "18f", 0.0386, 0.2467, 0.6989], ["Pt", "3a", 0, 0, 0], ["Si", "3b", 0, 0, 0.5]], "relaxed_in": "r²SCAN", "starting_structure": "a calculated one from the Alexandria database"}, "ground_state": {"method": "r²SCAN", "program": "our DFT code", "energy_above_hull_meV_per_atom": 81, "magnetic_order": "none"}, "notes_on_the_results": {"notes": ["Within 1.5 eV of the Fermi level the density of states, per eV and atom and averaged over about 0.1 eV, is highest (1.81) at −0.80 eV. Within 1.5 eV of the Fermi level it is lowest (0.32) at +1.10 eV."]}, "run_times": {"this_property": ["Our DFT code, r²SCAN single point with density of states (8 atoms, 7×7×7 k-mesh, 13×13×13 k-mesh for the density of states): 41 s on 16 vCPUs (Intel Xeon)."]}}